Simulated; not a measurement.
{"formula": "Sr2ScWO6", "space_group": "R-3", "property": "vacancy", "of": {"defect": "Sc vacancy", "charge": 0}, "method": {"name": "r²SCAN+U (U = 3 eV on W) supercell, relaxed in a fixed cell", "program": "dft", "known_error": ""}, "notes": ["Only the neutral defect was calculated, though in a crystal with a gap a charged one may cost less.", "The values leave out spin–orbit coupling.", "The remaining notes are on the crystal's structure and ground state.", "The gap in r²SCAN+U may be too narrow, but a U on Mo or W can also open a gap in a crystal that is really a metal.", "The magnetic orders were compared without spin–orbit coupling, which is strong on W, and can change which is lowest.", "r²SCAN+U can choose the wrong magnetic order, or give one to a crystal that really has none.", "A U can give moments to a compound with one d electron that really has none, as it does the metal SrVO₃, and VO₂, whose ions really pair.", "With a U, an order of the d orbitals can distort a crystal far more than it really does."], "caution": "Some of these results are doubtful; see the notes after them.", "values": {"formation_energy_with_its_atom_put_in_its_element_eV": null, "element_as": null, "change_of_net_moment_muB": null}, "structure": {"cell": {"a": 5.735, "c": 13.625}, "sites": [["Sr", "6c", 0, 0, 0.251], ["Sc", "3a", 0, 0, 0], ["W", "3b", 0, 0, 0.5], ["O", "18f", 0.0079, 0.4502, 0.2467]], "relaxed_in": "r²SCAN+U (U = 3 eV on W)", "starting_structure": "a calculated one, made by putting other elements into a structure from the Materials Project or the Crystallography Open Database and relaxing it with the learned potential PET-OMat"}, "ground_state": {"method": "r²SCAN+U", "program": "dft", "energy_above_hull_meV_per_atom": 0, "magnetic_order": "antiferromagnetic"}, "notes_on_the_results": {"notes": ["Those differ slightly, which adds to the error of any difference between the runs, and can by itself fail a check.", "Its energy isn't settled. With the atom put back, the supercell doesn't return to the crystal's state, but stays 0.50 eV above it. In a supercell of 80 atoms that repeats every 11.2 Å, the calculation gave 5.17 eV for the vacancy, against hcp Sc (space group P6_3/mmc, ferromagnetic in r²SCAN, unlike the real metal; the moments lower that metal by about 40 meV per Sc atom). Relaxed again without the vacancy, the supercell stays 0.50 eV above the undistorted crystal, so the vacancy is set against the undistorted one, with only 0.05 eV taken off for that. The cell's net moment changed by 1.00 μB. A lone vacancy's energy in this crystal may be very different, so nothing here counts as a value. A learned potential (PET-OMat) gave DFT its first guess. Four further starting structures for DFT had a new bond between two of the vacancy's anions, or one anion moved into the empty site. One of the first kind gave the lowest form, though those anions moved apart again.", "The remaining notes are on the crystal's structure and ground state.", "The crystal's relaxation began in space group I4/m with 10 atoms in the primitive cell, and didn't keep that symmetry.", "The lowest calculated mixture of competing phases rests on the fitted energy of W, with which that metal's compounds are usually off by 0.1 eV for each of its atoms, and seldom by over 0.3. Alloys and other metal-rich compounds of W are left out in r²SCAN+U, and one of them might lower the mixture."]}, "run_times": {"this_property": ["The learned potential PET-OMat, relaxations of a supercell with a vacancy (79 atoms, 1 defect position): 3.3 min on 16 vCPUs (AMD EPYC).", "r²SCAN+U relaxation in a fixed cell, 17 runs (12 k-points, spin-polarised): from 4.5 min (79 atoms, 8 steps) to 15 min (79 atoms, 31 steps) on 16 vCPUs, summing to 2.4 h.", "r²SCAN+U single point, 8 runs (spin-polarised): from 13 s (20 atoms, 48 k-points) to 4.4 min (79 atoms, 48 k-points) on 16 vCPUs, summing to 24 min.", "r²SCAN+U relaxation in a fixed cell, with its SCF unconverged, 2 runs (79 atoms, 12 k-points, spin-polarised): 31 min (2 steps) and 42 min (6 steps) on 16 vCPUs.", "r²SCAN+U relaxation in a fixed cell, 2 runs (79 atoms, 12 k-points, spin-polarised): 2.2 h (22 steps) and 3.5 h (34 steps) on 32 vCPUs (AMD EPYC).", "r²SCAN+U relaxation in a fixed cell (79 atoms, 12 k-points, spin-polarised, 21 steps): 56 min on 16 vCPUs (AMD EPYC).", "r²SCAN+U single point (80 atoms, 48 k-points, spin-polarised): 29 min on 32 vCPUs (Intel Xeon).", "Together these used 280 vCPU-hours.", "Its runs, timed or not, include those on the perfect crystal, but not any shared ones behind its element's energy."]}}